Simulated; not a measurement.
{"formula": "TiZn6Al", "space_group": "Cmmm", "property": "relaxed structure and formation energy", "method": {"name": "r²SCAN", "program": "dft", "known_error": "On alloys and other crystals with few anions or none in our tests, it missed measured formation enthalpies by 0.05 eV per atom and volumes by 1.5% on average. Its competing phases and elements may have used any of our builds. Put on one zero, their energies agreed within 0.13 meV per atom in nine of ten, but about one magnetic run in fifty ended in another state."}, "notes": ["The hull is built from a list of measured and predicted phases of these elements, in the same method. Most of those were relaxed by a learned potential and then loosely by DFT, which in a few left the potential's cell as it was.", "In our tests the cohesive energies of 22 transition metals missed by 0.4 eV per atom on average, and a compound carries its elements' errors in proportion.", "The states at the Fermi level are averaged over about 0.1 eV.", "A label such as Zn1 counts that element's sites, in the structure's order.", "The formation energy is relative to ω-Ti (lower in r²SCAN than its usual form), hcp Zn and fcc Al.", "Our list of phases has no other structure of this formula, so none was compared."], "structure": {"cell": {"a": 6.531, "b": 8.703, "c": 4.146}, "sites": [["Ti", "2a", 0, 0, 0], ["Zn", "4e", 0.25, 0.25, 0], ["Zn", "4h", 0.2788, 0, 0.5], ["Zn", "4j", 0, 0.2194, 0.5], ["Al", "2b", 0.5, 0, 0]], "relaxed_in": "r²SCAN", "before_relaxation": {"source": "a calculated one from the Alexandria database", "space_group": "Cmmm", "cell": {"a": 6.612, "b": 8.847, "c": 4.198}, "sites": [["Ti", "2a", 0, 0, 0], ["Zn", "4e", 0.25, 0.25, 0], ["Zn", "4h", 0.2794, 0, 0.5], ["Zn", "4j", 0, 0.2163, 0.5], ["Al", "2b", 0.5, 0, 0]]}}, "values": {"formation_energy_eV_per_atom": -0.074, "energy_above_hull_meV_per_atom": 106, "cohesive_energy_eV_per_atom": 2.21, "band_gap_eV": 0.0, "states_at_fermi_level_per_eV_per_atom": 0.28, "unenhanced_sommerfeld_coefficient_mJ_per_K2_per_mol_of_atoms": 0.66, "density_g_per_cm3": 6.58, "volume_Å3_per_atom": 14.73, "magnetic_order": "none", "dimensions_of_bonding": 3, "is_polar": false, "nearest_neighbours_Å": {"Zn–Al": 2.53, "Zn–Zn": 2.64, "Ti–Zn": 2.72}, "neighbours": {"Ti": "12 Zn (4 at 2.72, 4 at 2.76 and 4 at 2.82 Å) [cuboctahedron]", "Zn1": "8 Zn (4 at 2.65 and 4 at 3.01 Å), 2 Ti at 2.72 Å and 2 Al at 2.72 Å", "Zn2": "2 Al at 2.53 Å, 9 Zn at 2.64 to 3.01 Å and 2 Ti at 2.76 Å", "Zn3": "8 Zn (2 at 2.64, 4 at 2.65 and 2 at 2.84 Å) and 2 Ti at 2.82 Å", "Al": "8 Zn (4 at 2.53 and 4 at 2.72 Å) [cube]"}, "shortest_distances_of_other_pairs_Å": {"Ti–Al": 3.27}, "lowest_mixture_of_other_formulas": [{"formula": "TiZn16", "space_group": "Cmcm", "share_of_atoms": 0.654, "formation_energy_eV_per_atom": -0.068, "structure_is_from": "the Materials Project"}, {"formula": "Ti2Zn3Al3", "space_group": "Pmmm", "share_of_atoms": 0.308, "formation_energy_eV_per_atom": -0.397, "structure_is_from": "OQMD"}, {"formula": "TiZn2Al", "space_group": "P4/mmm", "share_of_atoms": 0.038, "formation_energy_eV_per_atom": -0.357, "structure_is_from": "Alexandria"}], "energy_above_that_mixture_meV_per_atom": 106}, "notes_on_the_results": {"notes": ["DFT reaches this structure both by itself and after a learned potential has taken the relaxation's first steps. No distortion of lower symmetry was looked for, except any that an order of spins or orbitals brings, so the crystal may be unstable against one.", "No lower state came from starting with parallel or opposed spins."]}, "run_times": {"relaxation_and_ground_state": ["The learned potential PET-MAD, first guess at the structure, which DFT may not use (8 atoms): 11 s on 4 vCPUs (AMD EPYC).", "r²SCAN single point, 10 runs (8 atoms): from 7 s (288 k-points, light settings) to 29 s (720 k-points) on 4 vCPUs (Intel Xeon), summing to 2.9 min.", "r²SCAN single point, 5 runs (16 atoms, spin-polarised, light settings): from 8 s to 14 s (both of those: 144 k-points) on 16 vCPUs, summing to 51 s.", "r²SCAN relaxation, 3 runs (8 atoms): from 4 s (288 k-points, 4 steps) to 11 s (288 k-points, 9 steps) on 16 vCPUs, summing to 22 s.", "r²SCAN relaxation (8 atoms, 120 k-points, 5 steps): 8 s on 4 vCPUs (Intel Xeon).", "r²SCAN single point with band energies (8 atoms, 360 k-points, bands at 296 k-points): 7 s on 16 vCPUs (Intel Xeon).", "Together these used 34 vCPU-minutes."]}}